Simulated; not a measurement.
{"step": "RhCl(CO)2* → RhCl(CO)* + CO*", "covered_by": "Cl*, 6 in the cell, or 6.0 a nm²", "face": "Rh(111)", "about": "Part of a network of reactions for the thermal atomic layer deposition of Rh on itself. The slab was cut from the crystal at rev-vdW-DF2's lattice (a = 3.811 Å), and is 6.6 Å thick, with its lowest 50% of atoms held. In rev-vdW-DF2's tests of this slab with Cl, CO and an adatom, a finer k-mesh than the energies' moved an energy of adsorption by up to 0.01 eV (0.6%), a wider cell (where the site was the same) by 0.04 eV (2.1%), and more held layers by 0.06 eV (3.0%), where the percentages are of those energies' mean size. The clean slab has no moment in rev-vdW-DF2, but r²SCAN+rVV10 has a magnetic state that is 3 meV an atom lower, which isn't used.", "method": "Plane-wave PAW DFT in our DFT code. rev-vdW-DF2 made the structures and vibrations, from starts that learned potentials proposed, and r²SCAN+rVV10, optB88-vdW and RPBE are single points on those structures. optB88-vdW is close kin to rev-vdW-DF2, so their agreement shows little. RPBE has no dispersion, so it binds large fragments too weakly, to the slab and to each other. A star marks what is adsorbed. Energies are electronic, with no zero-point energy unless they say so. PET-MAD ran with D3 dispersion. The slab is Rh64, with its lowest 32 atoms held, in a cell of 1.01 nm² by 25 Å, with a dipole correction. Its k-mesh is 2×2 shifted for structures and 3×3 shifted for energies, which are extrapolated from a Gaussian smearing of 0.2 eV. Each energy had a search for lower electronic states. rev-vdW-DF2's also tested for a magnet, and the other methods have spin only where it found one. In a bond or a structure the slab's atoms are marked (s) and the layer's (l), and z is from the slab's highest atom under the layer alone. Atoms count as bonded within 1.22 times the sum of their covalent radii plus 0.1 Å, and hollows of different stacking aren't told apart. Wavenumbers are with the slab held still, so by the reduced mass the stretch of a bond to one of its atoms is too low, by up to about half where that atom is much the lighter. The layer is held still too, so the stretch of a heavy atom's bond to one of its light atoms can be several times too low. The layer's copies are spectators, and whatever the equation names is added to them. Every structure has that same count, which stay whole on the slab but are arranged anew, and its energy is taken against the layer alone, as its own search arranged it, which needn't be the lowest way. What is added can squeeze the spectators into the rest of a small cell, which can cost more than on a wide face at this coverage. Only a metal atom that is added, bare or in a complex, may bond to spectators, and not if one of its ligands is their like. Any other bond to one counts as another species, and so as another step. Whether such a layer would form, or last at a process's temperature, isn't tested here. Each reactant and product is at its lowest found, in a cell of its own with the whole layer. But RhCl(CO)2* was sought by landing the free molecule, so a lower form may lie behind a barrier. A path may pass through such a form, and the values still count from the given one.", "the_layer_alone_in_rev-vdW-DF2": {"copies_by_their_bonds": {"Cl to 3 Rh": 4, "Cl to 2 Rh": 2}}, "search": "The learned potential PET-MAD began 18 scans and 40 guesses with the bonds half made, tried tops in 64 further arrangements of the spectators, and refined the lowest. DFT tried 3 of its lowest paths, and a lower one may exist. Moves between sites, of the spectators too, are taken to be faster than the step.", "known_errors": ["Against 15 barriers of small molecules on Ru, Rh, Ir and NiAl, derived from measurements (three are those of functionals that match molecular beams, one of them RPBE), the mean absolute error was 0.41 eV (46% of the mean size) in rev-vdW-DF2, 0.50 (55%) in r²SCAN+rVV10, 0.35 (39%) in optB88-vdW and 0.16 (18%) in RPBE. On average rev-vdW-DF2 put the 7 from the gas 0.56 eV (77%) too low, the 5 splittings on the surface 0.29 eV (31%) too low and the 3 recombinations 0.28 eV (22%) too high. In rev-vdW-DF2, 29 differences between them of over 0.2 eV (0.87 on average) were 58% off, and 86% had the right sign. So rev-vdW-DF2 missed our pass mark (0.2 eV and 25%, with differences under 50% off and 85% right in sign). RPBE met it. Trends between faces are barely tested. No measured case had a halogen, a precursor or a large ligand, or was on Mo or a silicide.", "In all 26 whole reactions that were checked against tabulated enthalpies (of metal halides, carbonyls and RuO₄), all four methods put the way from the gaseous precursor to the film too far uphill, by a mean 1.6 to 1.9 eV a molecule (47% to 57% of the mean size). Their spread doesn't show this error, and how it's shared among the steps is unknown.", "That check is of clean faces. Among spectators only two values were checked, water's binding among O on Ru and CO's barrier to burning among O on Rh (with 0.44 of a layer, against the measured 0.5), and the mean absolute error was 0.18 eV (20% of the mean size) in rev-vdW-DF2, 0.33 (37%) in r²SCAN+rVV10, 0.18 (21%) in optB88-vdW and 0.27 (30%) in RPBE. These are too few for a pass.", "A lower arrangement may exist. A fragment that is no step's reactant has seldom had such a start.", "Of 161 random states and tops on covered faces, a search twice as long from another seed found one lower by over 0.1 eV for 29 (18%), by 1.12 eV at most, and only a higher one for 25. It found one for 1 of the 2 that had none.", "In 14 random cases with no spin in the narrower cells, VASP's r²SCAN+rVV10 gave the saddles' heights over their two ends within 0.008 eV of this program's on average (1.0% of their mean size), and 0.04 eV at worst."], "outcome": "The top is a saddle that was converged on DFT's forces, with a negative curvature along its mode. DFT relaxations from its two sides gave the structures before and after it. Those could stop at 0.05 eV/Å, so either may be a shelf and no true minimum.", "top_above_the_reactants_eV": {"covered": {"rev-vdW-DF2": 0.5, "r²SCAN+rVV10": 0.51, "optB88-vdW": 0.5, "RPBE": 0.54, "range": "0.04 eV, 8% of their mean size (0.01 eV without RPBE)"}, "clean": {"rev-vdW-DF2": 0.29, "r²SCAN+rVV10": 0.31, "optB88-vdW": 0.27, "RPBE": 0.26}}, "top_above_the_free_molecule_eV": {"covered": {"rev-vdW-DF2": -1.82, "r²SCAN+rVV10": -2.11, "optB88-vdW": -1.9, "RPBE": 0.05, "range": "2.16 eV, 147% of their mean size (0.29 eV without RPBE)", "signs": "differ, but only by RPBE's"}, "clean": {"rev-vdW-DF2": -3.29, "r²SCAN+rVV10": -3.82, "optB88-vdW": -3.26, "RPBE": -1.66}}, "rise_of_the_top_from_the_clean_face_eV": {"rev-vdW-DF2": 1.46, "r²SCAN+rVV10": 1.72, "optB88-vdW": 1.35, "RPBE": 1.71, "range": "0.37 eV, 24% of their mean size (0.37 eV without RPBE)", "signs": "agree"}, "rates": {"about": "By transition-state theory, at kT/h over the highest in free energy of the top and the two sides, with no tunnelling, diffusion or count of equivalent paths. Where two fragments meet, a constant is per site, and is to be multiplied by both coverages. The adsorbate's atoms vibrate harmonically on a rigid slab, with imaginary modes and those under 50 cm⁻¹ raised to that, which understates the entropy of what is loosely bound. They leave out the layer's own vibrations and the entropy of its arrangements. The products apart have no energy here, so no rise to them is counted.", "°C": [200, 300, 400], "forward": {"rev-vdW-DF2_zero_point_change_to_the_top_eV": -0.02, "rev-vdW-DF2_prefactor_over_the_top_at_300_°C_per_s": "6.0e+12", "log10_rate_constant_per_s": {"rev-vdW-DF2": [7.7, 8.6, 9.2], "r²SCAN+rVV10": [7.6, 8.5, 9.2], "optB88-vdW": [7.6, 8.6, 9.2], "RPBE": [7.2, 8.2, 8.9], "range": [0.5, 0.4, 0.3], "range_without_RPBE": [0.1, 0.1, 0.0]}}, "from_the_gas": {"about": "Of an ideal gas that is trapped at every collision, and then either leaves or takes this step, on 15 sites a nm². It assumes a free way to where the path begins, which may be a ready hole in the layer, so the real chance may be orders of magnitude lower.", "collisions_per_site_and_s_at_10_Pa": [5800.0, 5300.0, 4900.0], "log10_chance_per_collision_if_the_way_in_is_free": {"rev-vdW-DF2": [0.0, 0.0, 0.0], "r²SCAN+rVV10": [0.0, 0.0, 0.0], "optB88-vdW": [0.0, 0.0, 0.0], "RPBE": [-6.4, -6.2, -6.0], "range": [6.4, 6.2, 6.0], "range_without_RPBE": [0.0, 0.0, 0.0]}}}, "in_rev-vdW-DF2": {"apart": {"RhCl(CO)2*": "Rh to 3 Rh; C to 1 Rh (×2)"}, "along_the_path": {"before": {"eV_against_the_top_on_the_structures_mesh": -0.49, "parting_Rh1–C4_Å": 2.0, "bonded": "Rh to 3 Rh; C to 1 Rh (×2)"}, "top": {"eV_against_the_top_on_the_structures_mesh": 0.0, "parting_Rh1–C4_Å": 2.8, "bonded": "Rh to 3 Rh; C to 1 Rh; C to 2 Rh"}, "after": {"eV_against_the_top_on_the_structures_mesh": -0.14, "parting_Rh1–C4_Å": 3.17, "bonded": "Rh to 3 Rh; C to 1 Rh; C to 3 Rh"}}, "at_the_top": {"bonds_to_the_slab_Å": {"Rh1–Rh(s)": [2.45, 2.69, 2.69], "C2–Rh(s)": [2.02], "C4–Rh(s)": [1.88, 2.47]}, "own_bonds_Å": {"Rh1–C2": 1.94, "C2–O3": 1.18, "C4–O5": 1.16, "Rh1–Cl6": 2.22}, "bader_charge_e": -0.36, "bader_charges_e": {"Rh1": 0.41, "C2": 0.85, "O3": -1.06, "C4": 0.91, "O5": -1.07, "Cl6": -0.4}, "work_function_eV": {"the_layer_alone": 5.45, "with_it": 6.28}, "wavenumbers_cm-1": "178i 45 63 80 91 96 101 169 219 231 344 363 385 417 422 479 1830 1922", "to_the_nearest_spectators_Å": ["O5–Cl(l) 3.13", "C2–Cl(l) 3.33", "C4–Cl(l) 3.38"], "structure_Å": "Rh1 0.00 0.00 2.10; C2 -0.31 -1.91 2.12; O3 -0.37 -2.71 2.98; C4 -2.48 1.25 1.77; O5 -2.77 1.43 2.88; Cl6 0.82 1.45 3.57; Rh(s) 0.97 0.59 -0.07; Rh(s) -0.39 -1.77 0.11; Rh(s) -1.76 0.59 0.15; Rh(s) -3.13 2.93 0.07; Cl(l) -3.88 4.21 1.98; Cl(l) -3.64 -1.89 2.22; Cl(l) -5.86 1.18 1.88"}}, "doubts": ["The barrier to getting through the layer from the gas has no estimate here, and may be what limits this step.", "Some of these results are doubtful; see the notes after them."], "notes_on_the_results": {"doubts": ["In rev-vdW-DF2 2 of 6 starts of RhCl(CO)2* didn't stay as they were. The lowest of those bonded to a spectator, or changed or pushed off one, 0.32 eV below the given state, which may be short-lived."]}, "run_times": ["a search for a fragment's layers with the learned potential PET-MAD (80 atoms): 1,320 s on 16 vCPUs (AMD EPYC).", "anneals by molecular dynamics, and relaxations with a learned potential, and not DFT (70 atoms): 82 s on one shared H100.", "relaxations with a learned potential, and not DFT (70 atoms): 1 s on one shared H100.", "rev-vdW-DF2 relaxation of a slab in our DFT code, 4 runs (70 atoms): 43 to 54 s each on 16 vCPUs (AMD EPYC).", "rev-vdW-DF2 single point on a slab in our DFT code, with a search for lower electronic states, 4 runs (70 to 76 atoms): 23 to 310 s each on 16 vCPUs (AMD EPYC).", "a search for a fragment's poses with the learned potential PET-MAD (70 atoms): 605 s on 16 vCPUs (AMD EPYC).", "a search for a step's saddles with the learned potential PET-MAD, 2 runs (70 to 76 atoms): 516 to 872 s each on 16 vCPUs (AMD EPYC).", "a search for a fragment's poses among spectators with the learned potential PET-MAD (76 atoms): 433 s on 16 vCPUs (AMD EPYC).", "rev-vdW-DF2 search for a saddle and its ends in our DFT code, with the learned potential PET-MAD choosing the steps (76 atoms): 1,219 s on 16 vCPUs (AMD EPYC).", "r²SCAN+rVV10 single point on a slab in our DFT code, with a search for lower electronic states, 2 runs (70 to 76 atoms): 127 to 138 s each on 16 vCPUs (AMD EPYC).", "optB88-vdW single point on a slab in our DFT code, with a search for lower electronic states, 2 runs (70 to 76 atoms): 42 to 67 s each on 16 vCPUs (AMD EPYC).", "RPBE single point on a slab in our DFT code, with a search for lower electronic states, 2 runs (70 to 76 atoms): 34 to 43 s each on 16 vCPUs (AMD EPYC).", "rev-vdW-DF2 force constants of an adsorbate by finite differences in our DFT code (76 atoms): 590 s on 16 vCPUs (AMD EPYC)."]}